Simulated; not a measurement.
{"formula": "Rh2SbTe", "space_group": "P-6m2", "property": "Mössbauer parameters", "of": {"nucleus": "121Sb"}, "method": {"name": "r²SCAN", "program": "dft", "known_error": "In our tests its isomer shifts missed 16 measured ones by 0.5 mm/s on average, and its quadrupole couplings missed 83 measured ones of various elements, three of them Sb's, by 10% in the median."}, "notes": ["The parameters are for atoms at rest. Velocities are for the γ ray of 37.13 keV. The coupling is eQVzz, for the ground level's tabulated quadrupole moment Q of −543 mb (Stone, IAEA, INDC(NDS)-0833, 2021).", "The isomer shift is against InSb, from the density at the nucleus by a straight line that is fitted to the measured shifts of 16 sites. In our tests that line put InSb itself at +0.47 mm/s, and not at zero. How well it ranks similar crystals hasn't been tested.", "Spin–orbit coupling is left out, which can move the gradients at and beside Sb and Te. In our tests it moved some heavy elements' by next to nothing, and Bi's in Bi₂Se₃ by over half."], "structure": {"cell": {"a": 4.003, "c": 5.637}, "sites": [["Rh", "2g", 0, 0, 0.2469], ["Sb", "1c", "1/3", "2/3", 0], ["Te", "1f", "2/3", "1/3", 0.5]], "relaxed_in": "r²SCAN", "starting_structure": "a calculated one from the Alexandria database"}, "values": {"sites": {"Sb": {"isomer_shift_mm_per_s": 0.97, "quadrupole_coupling_mm_per_s": -4.84, "Vzz_1e21_V_per_m2": 11.0, "asymmetry": 0, "Vzz_axis": "along c"}}}, "ground_state": {"method": "r²SCAN", "program": "dft", "energy_above_hull_meV_per_atom": 34, "magnetic_order": "none"}, "notes_on_the_results": {"notes": ["By Löwdin's projections, Sb's valence shell holds 1.61 s and 3.22 p electrons, of which the p orbital along the axis of Vzz holds 1.03 electrons, and the two across it 1.09 each on average. These counts move charge from anions to cations, so they compare only between sites with like neighbours, and to about 0.03 electron. In our tests an imbalance of under 0.2 electron followed the gradient poorly. In a few test crystals an s electron was worth about −19 mm/s of shift, and a p electron +1."]}, "run_times": {"this_property": ["r²SCAN single point with electric field gradients (4 atoms, 15,680 k-points): 19 s on 16 vCPUs (AMD EPYC).", "r²SCAN single point with electric field gradients (4 atoms, 6,000 k-points): 24 s on 4 vCPUs (AMD EPYC).", "r²SCAN single point (4 atoms, 3,468 k-points): 27 s on 4 vCPUs (AMD EPYC).", "Together these used 8.5 vCPU-minutes."]}}